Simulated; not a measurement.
{"formula": "CsRbSn2Bi2", "space_group": "P3m1", "property": "Mössbauer parameters", "of": {"nucleus": "119Sn"}, "method": {"name": "r²SCAN+rVV10", "program": "dft", "known_error": "In our tests its isomer shifts missed 27 measured ones by 0.12 mm/s on average, and its splittings were typically a quarter off, and too large for tin(II)."}, "notes": ["The parameters are for atoms at rest. Velocities are for the γ ray of 23.87 keV. The splitting has the sign of eQVzz, for the excited level's tabulated quadrupole moment Q of −132 mb (Stone, IAEA, INDC(NDS)-0833, 2021). A site's number counts its element's sites in the structure's order.", "The isomer shift is against CaSnO₃ or SnO₂, from the density at the nucleus by a straight line that is fitted to the measured shifts of 27 sites. How well it ranks similar crystals hasn't been tested.", "Spin–orbit coupling is left out, which can move the gradients at and beside Sn and Bi. In our tests it moved some heavy elements' by next to nothing, and Bi's in Bi₂Se₃ by over half.", "The remaining notes are on the crystal's structure and ground state.", "The ground state's two gaps alone don't show whether spin–orbit coupling has inverted the bands.", "Without spin–orbit coupling, the gap in r²SCAN+rVV10 of a compound of Pb, Bi or Po can be far wider than the real one, as it is in PbTe and Bi₂Te₃."], "values": {"sites": {"Sn1": {"isomer_shift_mm_per_s": 2.48, "quadrupole_splitting_mm_per_s": 1.03, "Vzz_1e21_V_per_m2": -12.4, "asymmetry": 0, "Vzz_axis": "along c"}, "Sn2": {"isomer_shift_mm_per_s": 2.49, "quadrupole_splitting_mm_per_s": 1.06, "Vzz_1e21_V_per_m2": -12.8, "asymmetry": 0, "Vzz_axis": "along c"}}, "mean_isomer_shift_mm_per_s": 2.48}, "structure": {"cell": {"a": 4.553, "c": 13.837}, "sites": [["Cs", "1a", 0, 0, 0], ["Rb", "1b", "1/3", "2/3", 0.4998], ["Sn", "1c", "2/3", "1/3", 0.3062], ["Sn", "1c", "2/3", "1/3", 0.7926], ["Bi", "1a", 0, 0, 0.6884], ["Bi", "1b", "1/3", "2/3", 0.2019]], "relaxed_in": "r²SCAN+rVV10", "starting_structure": "a calculated one from the Open Quantum Materials Database"}, "ground_state": {"method": "r²SCAN+rVV10", "program": "dft", "energy_above_hull_meV_per_atom": 6, "magnetic_order": "none"}, "notes_on_the_results": {"notes": ["By Löwdin's projections, Sn1's valence shell holds 1.66 s and 2.63 p electrons, of which the p orbital along the axis of Vzz holds 1.06 electrons, and the two across it 0.78 each on average; Sn2's valence shell holds 1.59 s and 2.47 p electrons, of which the p orbital along the axis of Vzz holds 0.97 electrons, and the two across it 0.75 each on average. These counts move charge from anions to cations, so they compare only between sites with like neighbours, and to about 0.03 electron. In our tests such counts followed large changes of a gradient, but not always those of about 10%. In a few test crystals an s electron was worth about +3.6 mm/s of shift, and a p electron −0.4."]}, "run_times": {"this_property": ["r²SCAN+rVV10 single point with electric field gradients (6 atoms, 192 k-points): 28 s on 4 vCPUs (Intel Xeon).", "r²SCAN+rVV10 single point (6 atoms, 192 k-points): 33 s on 4 vCPUs (Intel Xeon).", "Together these used 4.1 vCPU-minutes."]}}